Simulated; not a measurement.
{"formula": "BaGeS3", "space_group": "P2_1/c", "property": "large polarons", "method": {"name": "r²SCAN+rVV10, by Fröhlich's model and Feynman's solution of it, from the band masses, the Born charges and the vibrations at Γ, with the response to a field in r²SCAN", "program": "dft", "known_error": "In our tests on six simple semiconductors and halides, the electrons' coupling lay within 20% of the value that follows from measurements in five (listed by Devreese, arXiv:cond-mat/0004497) and was half of it in CuCl (whose measured phonon we took from memory), and holes, edges of d or f bands and compounds of Pb, Bi or Po weren't tested."}, "notes": ["Masses are in electron masses, at the polar phonons' energy from each band edge, and α is the Fröhlich coupling. The model leaves out short-range forces, which can trap a carrier whatever its α.", "Here k is in the reciprocal vectors of the cell that is given.", "The remaining notes are on the crystal's structure and ground state.", "The gap in r²SCAN+rVV10 is typically 20 to 30% too narrow, by our tests."], "caution": "Some of these results are doubtful; see the notes after them.", "values": {"electron_frohlich_coupling": null, "electron_polaron_binding_meV": null, "electron_polaron_mass_m_e": null, "hole_frohlich_coupling": null, "hole_polaron_binding_meV": null, "hole_polaron_mass_m_e": null, "mean_longitudinal_polar_phonon_meV": null}, "structure": {"cell": {"a": 15.248, "b": 5.764, "c": 13.397, "beta": 115.77}, "sites": [["Ba", "4e", 0.1365, 0.241, 0.106], ["Ba", "4e", 0.363, 0.7472, 0.4696], ["Ge", "4e", 0.0751, 0.6547, 0.3064], ["Ge", "4e", 0.4253, 0.1572, 0.7328], ["S", "4e", 0.0773, 0.2413, 0.8154], ["S", "4e", 0.1026, 0.7495, 0.4746], ["S", "4e", 0.1793, 0.7389, 0.2418], ["S", "4e", 0.3219, 0.2436, 0.5651], ["S", "4e", 0.3984, 0.2503, 0.8744], ["S", "4e", 0.4222, 0.7388, 0.2378]], "relaxed_in": "r²SCAN+rVV10", "starting_structure": "a calculated one from the Materials Project"}, "ground_state": {"method": "r²SCAN+rVV10", "program": "dft", "energy_above_hull_meV_per_atom": 0, "magnetic_order": "none"}, "notes_on_the_results": {"notes": ["A polar vibration is so soft that the coupling depends on small errors in the forces. The lowest polar one lies at 24 cm⁻¹, and its kinetic energy is 44% Ba, 31% S and 26% Ge. Adding (2.5 meV)² to the square of each vibration's energy changes the coupling by more than our limit of 8%.", "ε∞ is 4.97 and ε₀ is 13.5, and 1/ε∞ − 1/ε₀, as a mean over directions, is 0.126. The longitudinal polar modes that screen most lie between 4 and 54 meV. One mean stands for them only roughly. Of all this, only ε∞ counts as a value.", "Electrons, at a point near k = (0.17, 0.17, −0.37): the conductivity mass is 0.87, and α uses ⟨√m⟩² = 1.0. Summed over the polar modes, α is 3.81, and with a mean phonon of 18 meV the length √(ħ/2mω) is 14.0 Å. The polaron is bound by 74.1 meV, and its mass is 3.2. With the band's anisotropy, the coupling is taken to add to the polaron's mass as α = 4.90 would in a round band. By direction and band, the masses run from about 0.47 to 4.2 or more, so one mass stands for them only roughly. None of these numbers for the electrons counts as a value, since they rest on that soft vibration.", "Holes, at a point near k = (0, 0.48, 0): the conductivity mass is 1.9, and α uses ⟨√m⟩² = 2.4, over 2 bands. Summed over the polar modes, α is 6.23, and with a mean phonon of 17 meV the length √(ħ/2mω) is 9.7 Å. The polaron is bound by 120 meV, and its mass is 44. With the band's anisotropy, the coupling is taken to add to the polaron's mass as α = 7.63 would in a round band. The bands' mixing, which is left out, would make the polaron heavier. By direction and band, the masses run from about 0.39 to 8.5 or more, so one mass stands for them only roughly. The polaron's binding and mass are unsure, since so strongly coupled a carrier may well trap itself and hop, which a large polaron's model doesn't describe. Another valley at Γ, 0.12 eV further from the gap, is left out. None of these numbers for the holes counts as a value, since they rest on that soft vibration."]}, "run_times": {"this_property": ["r²SCAN+rVV10 finite-difference Γ-point phonons with their ground state (40 atoms, 18 k-points): 9.2 min on 16 vCPUs (AMD EPYC).", "r²SCAN DFPT permittivity and Born charges with their ground state (40 atoms, 18 k-points, further k-points of its own for the field's response): 3.0 min on 16 vCPUs (Intel Xeon).", "r²SCAN+rVV10 single point with band energies, 7 runs (40 atoms, 12 k-points): from 6 s (bands at 1 k-point) to 2.6 min (bands at 393 k-points) on 16 vCPUs, summing to 5.3 min.", "Together these used 4.7 vCPU-hours."]}}